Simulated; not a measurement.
{"formula": "Co3O4", "space_group": "Fd-3m", "property": "the electronic and static permittivities, Born charges and optical vibrations at Γ", "method": {"name": "the dielectric response, starting from the crystal as relaxed in r²SCAN+D4", "program": "our DFT code", "run_in": "r²SCAN+D4, with HSE06's ε∞", "as_run": ["Our DFT code calculated the vibrations at Γ and the Born charges in r²SCAN+D4, from the forces and the Berry phases with atoms moved, for the relaxed crystal, in its magnetic order and averaged over that order's domains. Perturbation theory here doesn't take that functional with spin, so the electronic permittivity is HSE06's, on the same structure. In our tests HSE06's electronic permittivity was 5% below the measured one in MnO, and 7 to 25% below PBEsol+U's in four oxides."], "by_quantity": ["birefringence: HSE06, on the structure from r²SCAN+D4, of the electrons alone, at long wavelengths; in size", "electronic permittivity: HSE06, on the structure from r²SCAN+D4", "refractive index: HSE06, on the structure from r²SCAN+D4, of the electrons alone, at long wavelengths"], "in_general": "Perturbation theory gives the electronic permittivity and, except in most magnets, the Born charges. Where it can't take the ground state's functional, another stands in. Harmonic vibrations give the ions' part. Against measurements, r²SCAN's electronic permittivity was typically 5% off (HSE06's 2%), at worst 31% high or 66% low, and the top frequency 3%. Across 120 crystals, r²SCAN's static permittivity was typically 4% off below 20, and 21% above. Our DFT code gives the electrons' response and force constants. A repeat uses VASP. Our own scripts take slopes where runs give only forces or Berry phases, impose symmetry and sum rules, find the modes, and apply Gonze and Lee's formulas."}, "notes": ["Our DFT code calculated the vibrations at Γ and the Born charges in r²SCAN+D4, from the forces and the Berry phases with atoms moved, for the relaxed crystal, in its magnetic order and averaged over that order's domains. Perturbation theory here doesn't take that functional with spin, so the electronic permittivity is HSE06's, on the same structure. In our tests HSE06's electronic permittivity was 5% below the measured one in MnO, and 7 to 25% below PBEsol+U's in four oxides."], "values": {"electronic_permittivity": "5.94 (in HSE06, on the structure from r²SCAN+D4)", "static_permittivity": 9.4, "refractive_index": "2.436 (in HSE06, on the structure from r²SCAN+D4)", "birefringence": "0 (in HSE06, on the structure from r²SCAN+D4)", "lowest_optical_vibration_at_Γ_in_cm⁻¹": "199 (in r²SCAN+D4)", "highest_vibration_at_Γ_without_the_longitudinal_shift_in_cm⁻¹": "692 (in r²SCAN+D4)", "highest_vibration_at_Γ_with_the_longitudinal_shift_in_cm⁻¹": 715}, "structure": {"origin_choice": 2, "cell": {"a": 8.028}, "sites": [["Co", "8a", 0.125, 0.125, 0.125], ["Co", "16d", 0.5, 0.5, 0.5], ["O", "32e", 0.2632, 0.2632, 0.2632]], "relaxed_in": "r²SCAN+D4", "starting_structure": "a measured one from the Crystallography Open Database"}, "notes_on_the_results": {"notes": ["Electronic permittivity ε∞, with the ions held: 5.94. Well below the gap and above the vibrations, the mean gives a refractive index of 2.436.", "Born charges in e, as means over directions: Co1 +2.41, Co2 +2.53 (principal values +1.99, +1.99 and +3.62), O −1.87.", "Static permittivity, with the ions free and the cell held: 9.36. Of the 3.43 that the ions add to the mean, 2.17 comes from the vibration at 570 cm⁻¹ (kinetic energy 69% O and 31% Co), 0.77 from that at 225 cm⁻¹ (88% Co and 12% O) and 0.37 from that at 658 cm⁻¹ (87% O and 13% Co). The polar vibrations' mean frequency, weighted by what each adds and taken over inverse squares, is 382 cm⁻¹.", "Optical vibrations at Γ, without the longitudinal shift, in cm⁻¹: 199 (×3), 225* (×3), 241 (×3), 368 (×2), 397* (×3), 463 (×3), 482, 494 (×2), 529 (×3), 531 (×3), 535 (×2), 570* (×3), 623 (×3), 658* (×3), 682, 692. Those marked * are infrared-active. The lowest one's kinetic energy is 92% Co, and the highest one's 100% O. With the field that a long polar wave brings, the highest frequency in any direction is 715 cm⁻¹, and that vibration's kinetic energy is 76% O and 24% Co.", "For comparison, the crystal was relaxed again and calculated wholly in PBEsol, with a U of 3.32 eV on Co, without dispersion forces. Its volume there is 0.6% larger. That gives a mean electronic permittivity of 8.13 and a static one of 11.1, with the lowest vibration at 197 cm⁻¹."]}, "run_times": {"this_calculation": ["Our DFT code, r²SCAN+D4 finite-difference Γ-point phonons with their ground state (28 atoms, 108 k-points, spin-polarised): 28 min on 16 vCPUs (AMD EPYC).", "Our DFT code, r²SCAN+D4 single point with Berry-phase polarisation, 12 runs (28 atoms, 7×7×7 k-mesh, spin-polarised): 3.9 to 14 min each on 16 vCPUs, summing to 1.8 h.", "Our DFT code, HSE06 single point (28 atoms, 32 k-points, spin-polarised): 6.2 min on 16 vCPUs (AMD EPYC).", "Our DFT code, HSE06 DFPT permittivity and Born charges with their ground state (28 atoms, 32 k-points, spin-polarised): 27 min on 32 vCPUs (Intel Xeon).", "Our DFT code, PBEsol+U single point, 2 runs (28 atoms, 32 k-points, spin-polarised): 37 s each on 4 vCPUs (Intel Xeon).", "Our DFT code, PBEsol+U single point (28 atoms, 196 k-points, spin-polarised): 36 s on 16 vCPUs (Intel Xeon).", "Our DFT code, PBEsol+U search for the lowest filling of the orbitals (28 atoms, 16 k-points, spin-polarised, light settings): 91 s on 4 vCPUs (Intel Xeon).", "Our DFT code, PBEsol+U relaxation (28 atoms, 32 k-points, spin-polarised, 5 steps): 50 s on 16 vCPUs (Intel Xeon).", "Our DFT code, PBEsol+U single point with band energies, 3 runs (28 atoms, 196 k-points, spin-polarised): from 18 s (bands at 19 k-points) to 31 s (bands at 48 k-points) on 16 vCPUs (AMD EPYC), summing to 69 s.", "Our DFT code, PBEsol+U DFPT Γ-point phonons, permittivity and Born charges with their ground state (28 atoms, 64 k-points, 128-point k-mesh for the field's response in a reduced basis, spin-polarised): 45 min on 16 vCPUs (Intel Xeon).", "Together these used 65 vCPU-hours."]}}